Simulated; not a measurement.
{"formula": "Cs3NbF6", "space_group": "P-1", "property": "effective masses", "method": {"name": "r²SCAN without spin–orbit coupling or phonons, as the bare bands' conductivity masses, averaged over each edge's carriers at 300 K", "program": "The DFT code and BoltzTraP2 26.3.1"}, "notes": ["A carrier's mass is the harmonic mean over directions.", "The distance to the next band is the least at one k-point, among the states within 0.1 eV of the edge.", "A density-of-states mass is that of one band with both spins which would hold as many carriers.", "The moments are held in their order, which a real crystal may have lost at 300 K. Another order, even of nearly the same energy, can halve or double a heavy mass.", "Values are capped at 50 mₑ. A heavier mass is only rough, and the interpolation's noise can make it far too light.", "Coordinates of k are in the reciprocal axes of the conventional cell.", "The remaining notes are on the crystal's structure and ground state.", "r²SCAN can choose the wrong magnetic order, or give one to a crystal that really has none."], "caution": "Some of these results are doubtful; see the notes after them.", "structure": {"cell": {"a": 6.54, "b": 6.889, "c": 6.923, "alpha": 62.27, "beta": 61.72, "gamma": 58.48}, "sites": [["Cs", "1a", 0, 0, 0], ["Cs", "2i", 0.2335, 0.2613, 0.2666], ["Nb", "1h", 0.5, 0.5, 0.5], ["F", "2i", 0.2359, 0.7953, 0.3479], ["F", "2i", 0.3223, 0.6125, 0.7898], ["F", "2i", 0.305, 0.2674, 0.6618]], "relaxed_in": "r²SCAN", "starting_structure": "a calculated one from the Open Quantum Materials Database"}, "values": {"electron_mass_mₑ": "over 50", "electron_masses_by_direction_mₑ": {"at 2° from [1−10]": 33, "at 3° from c": "over 50", "at 7° from [11−1]": "over 50"}, "electron_density_of_states_mass_mₑ": 13, "effective_density_of_conduction_states_at_300_K_per_cm3": 1.2e+21, "conduction_bottom_at": "zone-boundary point k = (0.5, 0.5, 0)", "distance_to_the_next_conduction_band_of_its_spin_eV": 0.63, "distance_to_the_conduction_bottom_of_the_other_spin_eV": 0.68, "hole_mass_mₑ": "over 50", "hole_masses_by_direction_mₑ": {"at 6° from b": 32, "at 8° from [10−1]": "over 50", "at 4° from [1−11]": "over 50"}, "hole_density_of_states_mass_mₑ": 21, "effective_density_of_valence_states_at_300_K_per_cm3": 2.5e+21, "valence_top_at": "zone-boundary point k = (0, 0.5, 0)", "distance_to_the_next_valence_band_of_its_spin_eV": 0.0, "distance_to_the_valence_top_of_the_other_spin_eV": "over 3"}, "ground_state": {"method": "r²SCAN", "program": "dft", "energy_above_hull_meV_per_atom": 40, "magnetic_order": "ferromagnetic", "kind_of_order_is_decided_in_this_method": false}, "notes_on_the_results": {"notes": ["Electrons, whose edge lies at the zone-boundary point k = (0.5, 0.5, 0): 33.4 mₑ at 2° from [1−10], 50 at 3° from c and 740 at 7° from [11−1], with a harmonic mean of 59. Their density-of-states mass, that of one band with both spins which would hold as many carriers as all their valleys do, is 13.4 mₑ. At the edge's own wavevector, the next band of its spin lies 2.05 eV higher. Among the states within 0.1 eV of the edge, that vertical distance falls to about 0.63 eV. The other spin's edge lies about 0.68 eV higher.", "The valence band comes within 0.02 eV of its top at the zone-boundary point k = (0.5, 0.5, 0) too.", "Holes, whose edge lies at the zone-boundary point k = (0, 0.5, 0): 32.1 mₑ at 6° from b, 70 at 8° from [10−1] and 150 at 4° from [1−11], with a harmonic mean of 58. Their band comes within 0.02 eV of that edge at the zone-boundary point k = (0.5, 0.5, 0), where the gap counts as direct. Their density-of-states mass, that of one band with both spins which would hold as many carriers as all their valleys do, is 21.4 mₑ. At the edge's own wavevector, the next band of its spin lies 0.05 eV lower. Among the states within 0.1 eV of the edge, that vertical distance falls to zero. The other spin's edge lies about 5.65 eV lower.", "The gap of these bands, 0.89 eV, is well under HSE06's, 2.38, so their edges may be other states than the real ones, or have other shapes.", "The remaining notes are on the crystal's structure and ground state.", "The magnetic order is undecided, since the lowest states are too close to rank with confidence.", "Without a U, the gap in r²SCAN of a compound with moments on an open d shell can be several times too narrow."], "on_the_method": {"known_error": "We have no test on magnets or on bands as narrow as its electrons' and holes', whose masses depend strongly on the functional, and whose real carriers often hop as small polarons."}}, "run_times": {"this_property": ["r²SCAN single point with band energies, 4 runs (10 atoms, 180 k-points, spin-polarised): from 21 s (bands at 36 k-points) to 39 s (bands at 320 k-points) on 16 vCPUs (Intel Xeon), summing to 2.0 min.", "BoltzTraP2, band interpolation and Boltzmann transport (10 atoms, 3 bands, 128 irreducible k-points): 6 s on 4 vCPUs (AMD EPYC).", "Together these used 32 vCPU-minutes."]}}